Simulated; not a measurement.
{"material": "amorphous Zr₀.₆Sc₀.₄O₁.₈ on InAs", "family": "amorphous insulators on silicon, germanium and other cubic channels", "design": {"channel": "InAs", "host": "Zr", "guest": "Sc", "share": 0.4, "nitrogen": 0}, "what": "one periodic stack of amorphous Zr₀.₆Sc₀.₄O₁.₈ and InAs(001), with two interfaces", "formula": "In48Sc22Zr33As40O111", "method": "A stack is periodic, with two abrupt interfaces on InAs(001), and has no native oxide, interlayer, hydrogen or fixed charge. Both of the channel's faces end in In. The insulator has just enough extra anions to take the electrons of the faces' cut bonds. The insulator was melted and quenched between the faces by the learned potential PET-MAD, with every mass set to 25 u, under restraints that keep the channel whole, its back bonds free of anions, the anions apart and the film unpolarised. Then r²SCAN relaxed it for up to about eight steps at one k-point, with the channel's inner planes held, and lined up the two sides by the potentials at their atoms. The insulator's edges are medians over 6 cells of the glass alone, which PET-MAD quenched and r²SCAN relaxed. They are from PBE0 with 1/ε∞ of exact exchange, in one snapshot of PET-MAD's zero-point and 300 K vibrations. The channel's edges are HSE06's at r²SCAN's lattice, with the valence edge raised as spin–orbit coupling raises r²SCAN's. The code is our DFT code, but for the channel's lattice and spin–orbit shift and the glass's ε∞, which are VASP's.", "check_against_measurements": {"summary": "This method failed its check, against internal photoemission from one group on 12 channels and photoemission from seven groups on silicon. Between channels, a change in the insulator's conduction edge over the channel's valence edge was 0.68 eV off (root mean square), where 0.5 was allowed and predicting no change gives 0.70. A change of insulator was 0.69 eV off for electrons, against 0.64, and 0.87 for holes, against 0.92. Without silica, both were about twice as far off as predicting no change. Against internal photoemission, the conduction edges of insulators other than silica lay 0.5 eV too low on silicon, on average, and 0.5 eV too high on germanium. Barriers for holes were 0.7 eV too high on average, and Al₂O₃'s and HfO₂'s on silicon 0.9 to 2.3 eV too high. Nine of the alloy channels weren't compared, SiGe among them. The channel's gap, which the barrier for electrons subtracts, is unchecked, as are the density, the permittivity and the bonds.", "properties": {}}, "caveats": ["The potential feels no long-range field, and it sets where the ions near the interface end up, and so the interface's dipole. Melting eight pairs again in r²SCAN moved their mean barriers by up to 0.7 eV, and the standard errors leave that out.", "A stack has a gap if r²SCAN gives it over 0.3 eV at its one k-point. The others are averaged in, and the mean is unsound if they are the majority.", "By our own rule, a cell is partly crystallised if its cations' strongest Bragg peak is over half a perfect crystal's. Glassy ones have 0.15 to 0.4 of it, and some lie between.", "The hybrid's gaps of these glasses can miss those of real films by about 2 eV either way. Silica's is 9.9 eV against a measured 8.9 (Afanas'ev and Stesmans, 2000)."], "this_stack": {"electron_barrier_ev": 3.161, "hole_barrier_ev": 2.296, "r2scan_gap_at_one_k_point_ev": 1.25}, "mean_of_all_stacks": {"electron_barrier_ev": 3.135, "hole_barrier_ev": 2.322, "percent_with_a_gap": 100.0}, "partly_crystallised": false, "strongest_bragg_peak_of_the_cations": 0.385, "mean_atom_of_the_channel_faces": {"bonds_to_insulator_anions": 2.125, "bonds_to_insulator_cations": 0.062, "bonds_along_the_face": 0.0, "share_with_under_four_bonds": 0.0}, "largest_force_left_ev_angstrom": 0.111, "quench_ps": 13.8, "structure_from_learned_potential": {"lattice_angstrom": [[12.219, 0.0, 0.0], [0.0, 12.219, 0.0], [0.0, 0.0, 32.003]], "sites_fractional": [["In", 0.0142, 0.0065, 0.4734], ["In", 0.2203, 0.2278, 0.4621], ["In", 0.9818, 0.5053, 0.4781], ["In", 0.2749, 0.7868, 0.4653], ["In", 0.4833, 0.0127, 0.4923], ["In", 0.7766, 0.2836, 0.4869], ["In", 0.5111, 0.5253, 0.489], ["In", 0.734, 0.7338, 0.4815], ["As", 0.114, 0.3885, 0.4289], ["As", 0.3832, 0.1211, 0.4292], ["As", 0.13, 0.8878, 0.4213], ["As", 0.3894, 0.6294, 0.4308], ["As", 0.62, 0.3773, 0.4385], ["As", 0.8724, 0.1335, 0.4351], ["As", 0.6204, 0.8855, 0.4398], ["As", 0.8729, 0.6369, 0.4282], ["In", 0.9953, 0.2498, 0.3818], ["In", 0.2601, 0.0079, 0.3779], ["In", 0.0021, 0.7525, 0.3801], ["In", 0.2566, 0.5074, 0.3826], ["In", 0.5064, 0.2554, 0.3837], ["In", 0.7486, 0.0002, 0.3858], ["In", 0.5104, 0.7589, 0.3833], ["In", 0.747, 0.4989, 0.3846], ["As", 0.125, 0.125, 0.3341], ["As", 0.375, 0.375, 0.3341], ["As", 0.125, 0.625, 0.3341], ["As", 0.375, 0.875, 0.3341], ["As", 0.625, 0.125, 0.3341], ["As", 0.875, 0.375, 0.3341], ["As", 0.625, 0.625, 0.3341], ["As", 0.875, 0.875, 0.3341], ["In", 0.0, 0.0, 0.2864], ["In", 0.25, 0.25, 0.2864], ["In", 0.0, 0.5, 0.2864], ["In", 0.25, 0.75, 0.2864], ["In", 0.5, 0.0, 0.2864], ["In", 0.75, 0.25, 0.2864], ["In", 0.5, 0.5, 0.2864], ["In", 0.75, 0.75, 0.2864], ["As", 0.125, 0.375, 0.2386], ["As", 0.375, 0.125, 0.2386], ["As", 0.125, 0.875, 0.2386], ["As", 0.375, 0.625, 0.2386], ["As", 0.625, 0.375, 0.2386], ["As", 0.875, 0.125, 0.2386], ["As", 0.625, 0.875, 0.2386], ["As", 0.875, 0.625, 0.2386], ["In", 0.0, 0.25, 0.1909], ["In", 0.25, 0.0, 0.1909], ["In", 0.0, 0.75, 0.1909], ["In", 0.25, 0.5, 0.1909], ["In", 0.5, 0.25, 0.1909], ["In", 0.75, 0.0, 0.1909], ["In", 0.5, 0.75, 0.1909], ["In", 0.75, 0.5, 0.1909], ["As", 0.125, 0.125, 0.1432], ["As", 0.375, 0.375, 0.1432], ["As", 0.125, 0.625, 0.1432], ["As", 0.375, 0.875, 0.1432], ["As", 0.625, 0.125, 0.1432], ["As", 0.875, 0.375, 0.1432], ["As", 0.625, 0.625, 0.1432], ["As", 0.875, 0.875, 0.1432], ["In", 0.005, 0.9923, 0.0927], ["In", 0.2524, 0.2476, 0.096], ["In", 0.0004, 0.4999, 0.0964], ["In", 0.2542, 0.7522, 0.091], ["In", 0.4993, 0.9984, 0.0965], ["In", 0.7559, 0.2477, 0.096], ["In", 0.4933, 0.5093, 0.0968], ["In", 0.7563, 0.751, 0.0926], ["As", 0.1234, 0.3713, 0.0506], ["As", 0.3787, 0.1236, 0.0492], ["As", 0.1315, 0.872, 0.0375], ["As", 0.3934, 0.6356, 0.0402], ["As", 0.6213, 0.3801, 0.0541], ["As", 0.8938, 0.1356, 0.0464], ["As", 0.6285, 0.8872, 0.046], ["As", 0.8957, 0.6286, 0.044], ["In", 0.0302, 0.244, 0.992], ["In", 0.2545, 0.018, 0.9945], ["In", 0.045, 0.7124, 0.9866], ["In", 0.2598, 0.4885, 0.0067], ["In", 0.496, 0.2628, 0.0048], ["In", 0.7331, 0.0491, 0.0057], ["In", 0.5463, 0.7489, 0.9901], ["In", 0.7391, 0.5134, 0.0108], ["O", 0.7165, 0.6398, 0.6045], ["Zr", 0.2976, 0.0115, 0.7739], ["O", 0.2878, 0.0776, 0.8312], ["O", 0.0907, 0.2817, 0.7195], ["Sc", 0.532, 0.1889, 0.8715], ["O", 0.9669, 0.0361, 0.9022], ["Sc", 0.3032, 0.3703, 0.5612], ["O", 0.1635, 0.9456, 0.7371], ["O", 0.7324, 0.0445, 0.7056], ["O", 0.18, 0.7059, 0.5105], ["O", 0.506, 0.3139, 0.6672], ["O", 0.2424, 0.6667, 0.8054], ["Zr", 0.1302, 0.2706, 0.6532], ["Zr", 0.6281, 0.6456, 0.6567], ["O", 0.8578, 0.8444, 0.767], ["O", 0.1894, 0.2557, 0.594], ["O", 0.9167, 0.8261, 0.8532], ["O", 0.439, 0.299, 0.5849], ["Zr", 0.9112, 0.6614, 0.7485], ["Zr", 0.9206, 0.1109, 0.676], ["O", 0.699, 0.1464, 0.8914], ["Zr", 0.3526, 0.561, 0.7828], ["Sc", 0.495, 0.4407, 0.87], ["Sc", 0.0059, 0.7964, 0.6644], ["Zr", 0.5729, 0.3723, 0.6085], ["Sc", 0.3424, 0.9042, 0.5675], ["Zr", 0.2533, 0.2818, 0.9328], ["Sc", 0.7514, 0.0858, 0.8371], ["O", 0.3058, 0.56, 0.6521], ["O", 0.0466, 0.6356, 0.6587], ["O", 0.4868, 0.7301, 0.6614], ["Zr", 0.1801, 0.7663, 0.7577], ["Zr", 0.8821, 0.9072, 0.9107], ["Zr", 0.9639, 0.4043, 0.9118], ["O", 0.3924, 0.2581, 0.7547], ["O", 0.364, 0.186, 0.8988], ["Zr", 0.7272, 0.2793, 0.9303], ["Zr", 0.672, 0.1811, 0.6725], ["O", 0.7281, 0.4367, 0.9522], ["O", 0.9674, 0.3699, 0.7952], ["Sc", 0.2054, 0.555, 0.9058], ["O", 0.7213, 0.3502, 0.6483], ["O", 0.9425, 0.7975, 0.6033], ["O", 0.7498, 0.6643, 0.7791], ["O", 0.4885, 0.4567, 0.7447], ["O", 0.609, 0.4375, 0.82], ["O", 0.2546, 0.6871, 0.7102], ["O", 0.8977, 0.458, 0.5955], ["Zr", 0.7815, 0.8017, 0.5959], ["O", 0.9951, 0.8798, 0.5128], ["Sc", 0.1014, 0.0669, 0.8693], ["O", 0.065, 0.4881, 0.8704], ["Sc", 0.5254, 0.9021, 0.6616], ["O", 0.279, 0.2653, 0.5192], ["Sc", 0.0723, 0.4952, 0.8065], ["O", 0.283, 0.4767, 0.7283], ["O", 0.5167, 0.027, 0.8797], ["O", 0.8287, 0.3555, 0.8772], ["O", 0.8119, 0.214, 0.5467], ["O", 0.3024, 0.4146, 0.8957], ["O", 0.5777, 0.3235, 0.9044], ["O", 0.682, 0.8252, 0.6513], ["O", 0.1136, 0.6909, 0.8845], ["O", 0.6779, 0.648, 0.9758], ["O", 0.0883, 0.5887, 0.7507], ["O", 0.3528, 0.346, 0.9805], ["Zr", 0.1512, 0.5513, 0.6924], ["O", 0.5337, 0.0763, 0.6649], ["O", 0.3837, 0.8443, 0.8521], ["Zr", 0.2392, 0.3156, 0.7474], ["Sc", 0.8091, 0.3506, 0.8153], ["O", 0.6937, 0.4077, 0.5688], ["Zr", 0.7614, 0.8027, 0.8229], ["O", 0.3855, 0.5131, 0.5354], ["O", 0.562, 0.5755, 0.8995], ["O", 0.774, 0.6846, 0.873], ["O", 0.8462, 0.4302, 0.504], ["O", 0.1228, 0.6807, 0.5871], ["Zr", 0.2219, 0.7955, 0.8589], ["O", 0.6176, 0.1978, 0.6076], ["O", 0.7155, 0.3883, 0.7605], ["O", 0.445, 0.3011, 0.8333], ["O", 0.1996, 0.976, 0.5822], ["O", 0.1258, 0.1148, 0.5013], ["Zr", 0.8345, 0.3096, 0.6004], ["O", 0.798, 0.129, 0.6298], ["O", 0.2939, 0.313, 0.6808], ["O", 0.3319, 0.1117, 0.638], ["Zr", 0.0115, 0.7486, 0.5459], ["O", 0.2373, 0.4218, 0.801], ["Sc", 0.4159, 0.1841, 0.6937], ["O", 0.09, 0.0996, 0.6614], ["O", 0.1636, 0.5936, 0.9659], ["O", 0.4655, 0.0046, 0.7728], ["O", 0.3634, 0.8965, 0.675], ["O", 0.1278, 0.8545, 0.8095], ["O", 0.0286, 0.7847, 0.7316], ["O", 0.6456, 0.1864, 0.9774], ["Zr", 0.7745, 0.8768, 0.7096], ["O", 0.8976, 0.2811, 0.9511], ["O", 0.8447, 0.7312, 0.6935], ["O", 0.8485, 0.1957, 0.8072], ["O", 0.183, 0.4834, 0.5683], ["O", 0.599, 0.8748, 0.7284], ["O", 0.8236, 0.7255, 0.5388], ["O", 0.3625, 0.9757, 0.9501], ["O", 0.028, 0.0625, 0.8131], ["O", 0.5869, 0.2035, 0.7293], ["Zr", 0.2233, 0.9972, 0.6717], ["Zr", 0.2095, 0.1235, 0.5566], ["Zr", 0.7885, 0.4103, 0.7063], ["O", 0.9664, 0.257, 0.6351], ["O", 0.7067, 0.9661, 0.7964], ["Zr", 0.3176, 0.7414, 0.6548], ["O", 0.1942, 0.938, 0.8883], ["O", 0.5763, 0.0884, 0.5384], ["O", 0.5861, 0.7771, 0.8287], ["O", 0.169, 0.2183, 0.7914], ["Sc", 0.7172, 0.5845, 0.9198], ["O", 0.9041, 0.9383, 0.6741], ["O", 0.3654, 0.074, 0.5477], ["Zr", 0.4089, 0.4477, 0.6838], ["O", 0.7454, 0.9349, 0.568], ["O", 0.2903, 0.0985, 0.7197], ["Zr", 0.0045, 0.2025, 0.777], ["O", 0.9792, 0.585, 0.5362], ["O", 0.1067, 0.3703, 0.9453], ["O", 0.153, 0.2221, 0.8806], ["O", 0.3754, 0.8774, 0.5063], ["O", 0.17, 0.1578, 0.9701], ["Sc", 0.7178, 0.0905, 0.5698], ["O", 0.6544, 0.5995, 0.51], ["O", 0.478, 0.9457, 0.6013], ["O", 0.955, 0.7746, 0.9362], ["O", 0.5258, 0.5136, 0.6388], ["O", 0.3218, 0.6748, 0.8964], ["O", 0.6201, 0.1759, 0.8115], ["Zr", 0.4968, 0.8294, 0.778], ["O", 0.3356, 0.7455, 0.5899], ["Sc", 0.7888, 0.5421, 0.5507], ["O", 0.8272, 0.2434, 0.7035], ["Sc", 0.2781, 0.2511, 0.8412], ["Sc", 0.3559, 0.0053, 0.8907], ["O", 0.7573, 0.9545, 0.9524], ["O", 0.4315, 0.5676, 0.8355], ["O", 0.1072, 0.4337, 0.6498], ["Sc", 0.6237, 0.5562, 0.7687], ["O", 0.7421, 0.9264, 0.8722], ["O", 0.9644, 0.0799, 0.7372], ["Zr", 0.2584, 0.6265, 0.5558], ["Zr", 0.4751, 0.7097, 0.8777], ["Sc", 0.6229, 0.9489, 0.9134], ["O", 0.9546, 0.6191, 0.8132], ["O", 0.1662, 0.844, 0.6567], ["Zr", 0.544, 0.3113, 0.7797], ["Sc", 0.0482, 0.5335, 0.6018], ["O", 0.6746, 0.5493, 0.7042], ["O", 0.902, 0.5126, 0.7201], ["O", 0.333, 0.846, 0.7676], ["Zr", 0.9503, 0.6651, 0.8755], ["O", 0.9001, 0.5524, 0.921], ["Zr", 0.4684, 0.1151, 0.5979], ["Sc", 0.0101, 0.9394, 0.7707], ["O", 0.4825, 0.6671, 0.762], ["O", 0.5444, 0.8028, 0.9263], ["Sc", 0.6172, 0.054, 0.7574]]}, "structure_after_r2scan": {"lattice_angstrom": [[12.219, 0.0, 0.0], [0.0, 12.219, 0.0], [0.0, 0.0, 32.003]], "sites_fractional": [["In", 0.0085, 0.9995, 0.4758], ["In", 0.215, 0.2166, 0.4641], ["In", 0.9771, 0.4967, 0.4794], ["In", 0.267, 0.779, 0.4669], ["In", 0.476, 0.0033, 0.4926], ["In", 0.7672, 0.2781, 0.488], ["In", 0.5021, 0.5218, 0.49], ["In", 0.7288, 0.7259, 0.4815], ["As", 0.1123, 0.3809, 0.4308], ["As", 0.3789, 0.1156, 0.4298], ["As", 0.1249, 0.8836, 0.4227], ["As", 0.384, 0.6259, 0.4309], ["As", 0.6133, 0.3736, 0.4394], ["As", 0.8689, 0.1296, 0.4362], ["As", 0.618, 0.8806, 0.4401], ["As", 0.8706, 0.6307, 0.4289], ["In", 0.9925, 0.2463, 0.3826], ["In", 0.2553, 0.0031, 0.3786], ["In", 0.9982, 0.7486, 0.3807], ["In", 0.2521, 0.5022, 0.3834], ["In", 0.502, 0.2518, 0.3842], ["In", 0.7467, 0.9975, 0.3862], ["In", 0.5073, 0.756, 0.3839], ["In", 0.7431, 0.4946, 0.3854], ["As", 0.125, 0.125, 0.3341], ["As", 0.375, 0.375, 0.3341], ["As", 0.125, 0.625, 0.3341], ["As", 0.375, 0.875, 0.3341], ["As", 0.625, 0.125, 0.3341], ["As", 0.875, 0.375, 0.3341], ["As", 0.625, 0.625, 0.3341], ["As", 0.875, 0.875, 0.3341], ["In", 0.0, 0.0, 0.2864], ["In", 0.25, 0.25, 0.2864], ["In", 0.0, 0.5, 0.2864], ["In", 0.25, 0.75, 0.2864], ["In", 0.5, 0.0, 0.2864], ["In", 0.75, 0.25, 0.2864], ["In", 0.5, 0.5, 0.2864], ["In", 0.75, 0.75, 0.2864], ["As", 0.125, 0.375, 0.2386], ["As", 0.375, 0.125, 0.2386], ["As", 0.125, 0.875, 0.2386], ["As", 0.375, 0.625, 0.2386], ["As", 0.625, 0.375, 0.2386], ["As", 0.875, 0.125, 0.2386], ["As", 0.625, 0.875, 0.2386], ["As", 0.875, 0.625, 0.2386], ["In", 0.0, 0.25, 0.1909], ["In", 0.25, 0.0, 0.1909], ["In", 0.0, 0.75, 0.1909], ["In", 0.25, 0.5, 0.1909], ["In", 0.5, 0.25, 0.1909], ["In", 0.75, 0.0, 0.1909], ["In", 0.5, 0.75, 0.1909], ["In", 0.75, 0.5, 0.1909], ["As", 0.125, 0.125, 0.1432], ["As", 0.375, 0.375, 0.1432], ["As", 0.125, 0.625, 0.1432], ["As", 0.375, 0.875, 0.1432], ["As", 0.625, 0.125, 0.1432], ["As", 0.875, 0.375, 0.1432], ["As", 0.625, 0.625, 0.1432], ["As", 0.875, 0.875, 0.1432], ["In", 0.004, 0.9915, 0.0913], ["In", 0.2515, 0.2475, 0.0953], ["In", 0.0003, 0.4992, 0.0956], ["In", 0.2511, 0.7526, 0.0902], ["In", 0.4979, 0.9989, 0.0954], ["In", 0.7548, 0.2473, 0.095], ["In", 0.4937, 0.5076, 0.096], ["In", 0.7543, 0.7511, 0.0919], ["As", 0.1152, 0.3628, 0.0499], ["As", 0.374, 0.1215, 0.0476], ["As", 0.1249, 0.8663, 0.0359], ["As", 0.3852, 0.6293, 0.0404], ["As", 0.6146, 0.3727, 0.0527], ["As", 0.8854, 0.1296, 0.0446], ["As", 0.6207, 0.8797, 0.0452], ["As", 0.8892, 0.6238, 0.0435], ["In", 0.0191, 0.2366, 0.9892], ["In", 0.2505, 0.0113, 0.9929], ["In", 0.0344, 0.7014, 0.9845], ["In", 0.2517, 0.4807, 0.0069], ["In", 0.4869, 0.2607, 0.0013], ["In", 0.7204, 0.043, 0.0042], ["In", 0.534, 0.7379, 0.99], ["In", 0.7339, 0.5056, 0.0095], ["O", 0.7063, 0.6291, 0.6039], ["Zr", 0.2851, 0.0257, 0.7701], ["O", 0.3005, 0.0711, 0.8303], ["O", 0.0729, 0.2647, 0.7191], ["Sc", 0.5106, 0.1826, 0.8708], ["O", 0.9522, 0.0207, 0.9106], ["Sc", 0.2957, 0.3643, 0.5623], ["O", 0.146, 0.9432, 0.7506], ["O", 0.7241, 0.0369, 0.705], ["O", 0.1706, 0.6989, 0.5117], ["O", 0.489, 0.3032, 0.6641], ["O", 0.2416, 0.67, 0.805], ["Zr", 0.115, 0.2633, 0.6536], ["Zr", 0.6152, 0.6331, 0.6558], ["O", 0.8357, 0.8423, 0.7689], ["O", 0.1805, 0.2501, 0.5946], ["O", 0.8967, 0.8153, 0.8539], ["O", 0.4353, 0.2898, 0.5813], ["Zr", 0.9027, 0.6474, 0.7501], ["Zr", 0.9109, 0.0997, 0.6774], ["O", 0.6834, 0.1455, 0.8882], ["Zr", 0.351, 0.5782, 0.7741], ["Sc", 0.4711, 0.4317, 0.8677], ["Sc", 0.9948, 0.7861, 0.6674], ["Zr", 0.5638, 0.3638, 0.6076], ["Sc", 0.344, 0.8923, 0.569], ["Zr", 0.2418, 0.2725, 0.931], ["Sc", 0.717, 0.0651, 0.8367], ["O", 0.2941, 0.5519, 0.6553], ["O", 0.0418, 0.6278, 0.6617], ["O", 0.4751, 0.7203, 0.6617], ["Zr", 0.1776, 0.7783, 0.7598], ["Zr", 0.8613, 0.894, 0.9119], ["Zr", 0.9446, 0.3952, 0.9107], ["O", 0.3769, 0.2399, 0.7524], ["O", 0.3515, 0.1765, 0.9002], ["Zr", 0.7101, 0.2724, 0.9282], ["Zr", 0.6651, 0.1717, 0.6702], ["O", 0.711, 0.4287, 0.9516], ["O", 0.9442, 0.341, 0.7963], ["Sc", 0.186, 0.5399, 0.9054], ["O", 0.7107, 0.3409, 0.6481], ["O", 0.9326, 0.7811, 0.605], ["O", 0.7375, 0.6528, 0.7791], ["O", 0.4774, 0.4517, 0.7428], ["O", 0.5914, 0.4228, 0.8191], ["O", 0.2555, 0.6749, 0.7177], ["O", 0.8883, 0.4512, 0.5963], ["Zr", 0.7727, 0.7906, 0.5958], ["O", 0.9925, 0.8762, 0.5169], ["Sc", 0.0792, 0.0539, 0.8755], ["O", 0.0473, 0.4769, 0.8699], ["Sc", 0.5182, 0.8923, 0.6601], ["O", 0.2728, 0.2557, 0.5212], ["Sc", 0.0494, 0.4678, 0.8058], ["O", 0.2733, 0.4629, 0.732], ["O", 0.5075, 0.0185, 0.8781], ["O", 0.811, 0.3459, 0.8762], ["O", 0.8083, 0.2065, 0.5464], ["O", 0.2869, 0.404, 0.8938], ["O", 0.5565, 0.3158, 0.9044], ["O", 0.6736, 0.8116, 0.6503], ["O", 0.095, 0.6808, 0.8888], ["O", 0.6658, 0.6385, 0.9764], ["O", 0.0718, 0.5615, 0.7525], ["O", 0.3408, 0.342, 0.979], ["Zr", 0.1414, 0.5407, 0.6962], ["O", 0.5269, 0.068, 0.6622], ["O", 0.3678, 0.8358, 0.8596], ["Zr", 0.221, 0.2978, 0.7459], ["Sc", 0.7853, 0.3199, 0.8151], ["O", 0.6857, 0.3994, 0.568], ["Zr", 0.7398, 0.7867, 0.8232], ["O", 0.3754, 0.5077, 0.5357], ["O", 0.542, 0.5613, 0.899], ["O", 0.7563, 0.6714, 0.8724], ["O", 0.8396, 0.4233, 0.5041], ["O", 0.1141, 0.6736, 0.5888], ["Zr", 0.2063, 0.7798, 0.8605], ["O", 0.6155, 0.1918, 0.6051], ["O", 0.7019, 0.3784, 0.7609], ["O", 0.4251, 0.2916, 0.8317], ["O", 0.2032, 0.9708, 0.5905], ["O", 0.1229, 0.1037, 0.5044], ["Zr", 0.8259, 0.3027, 0.6002], ["O", 0.7916, 0.1174, 0.6291], ["O", 0.2785, 0.3055, 0.6802], ["O", 0.3302, 0.1101, 0.6308], ["Zr", 0.0032, 0.7389, 0.5469], ["O", 0.1947, 0.3795, 0.8014], ["Sc", 0.4051, 0.1706, 0.6908], ["O", 0.0767, 0.0885, 0.6588], ["O", 0.1539, 0.5823, 0.9667], ["O", 0.4533, 0.0117, 0.7593], ["O", 0.3545, 0.8904, 0.6692], ["O", 0.0985, 0.823, 0.8142], ["O", 0.0199, 0.772, 0.7348], ["O", 0.6344, 0.1796, 0.9766], ["Zr", 0.7637, 0.8662, 0.7087], ["O", 0.8808, 0.2742, 0.9509], ["O", 0.8387, 0.7224, 0.6953], ["O", 0.8259, 0.1647, 0.8071], ["O", 0.1764, 0.4771, 0.5715], ["O", 0.5889, 0.8685, 0.7232], ["O", 0.818, 0.716, 0.5384], ["O", 0.3608, 0.9657, 0.9497], ["O", 0.0092, 0.048, 0.8191], ["O", 0.579, 0.2038, 0.726], ["Zr", 0.2166, 0.9918, 0.6583], ["Zr", 0.2089, 0.1182, 0.559], ["Zr", 0.7756, 0.3989, 0.707], ["O", 0.9544, 0.2512, 0.6352], ["O", 0.6528, 0.9419, 0.7965], ["Zr", 0.3067, 0.7304, 0.6578], ["O", 0.1807, 0.9295, 0.8878], ["O", 0.5731, 0.081, 0.5372], ["O", 0.5667, 0.762, 0.8283], ["O", 0.1661, 0.1739, 0.785], ["Sc", 0.6965, 0.5746, 0.9192], ["O", 0.8925, 0.9278, 0.6735], ["O", 0.36, 0.0604, 0.5456], ["Zr", 0.3954, 0.435, 0.6837], ["O", 0.7403, 0.9244, 0.5672], ["O", 0.27, 0.0875, 0.7091], ["Zr", 0.99, 0.1783, 0.7789], ["O", 0.9741, 0.5746, 0.5373], ["O", 0.0905, 0.3588, 0.9437], ["O", 0.1398, 0.2075, 0.8793], ["O", 0.3726, 0.8638, 0.5075], ["O", 0.161, 0.1486, 0.9691], ["Sc", 0.7167, 0.0806, 0.5691], ["O", 0.6465, 0.5941, 0.5099], ["O", 0.4807, 0.9364, 0.5983], ["O", 0.9334, 0.7638, 0.9379], ["O", 0.5133, 0.503, 0.638], ["O", 0.3042, 0.6523, 0.893], ["O", 0.6019, 0.1685, 0.8086], ["Zr", 0.4959, 0.8399, 0.7763], ["O", 0.3252, 0.7371, 0.5925], ["Sc", 0.7802, 0.5333, 0.5509], ["O", 0.8177, 0.2331, 0.7033], ["Sc", 0.2595, 0.2365, 0.838], ["Sc", 0.3441, 0.992, 0.889], ["O", 0.7339, 0.9437, 0.9519], ["O", 0.4233, 0.5598, 0.8289], ["O", 0.0944, 0.4263, 0.6526], ["Sc", 0.6138, 0.5446, 0.7691], ["O", 0.7221, 0.9147, 0.8719], ["O", 0.9492, 0.0613, 0.7391], ["Zr", 0.2491, 0.62, 0.5572], ["Zr", 0.4576, 0.6947, 0.8748], ["Sc", 0.5995, 0.9296, 0.9136], ["O", 0.9368, 0.6036, 0.8136], ["O", 0.1572, 0.8333, 0.6626], ["Zr", 0.5261, 0.3029, 0.7782], ["Sc", 0.0396, 0.5267, 0.6045], ["O", 0.6637, 0.5396, 0.7035], ["O", 0.8873, 0.5021, 0.7208], ["O", 0.3282, 0.856, 0.7727], ["Zr", 0.9344, 0.654, 0.8744], ["O", 0.8834, 0.5432, 0.9208], ["Zr", 0.469, 0.108, 0.5943], ["Sc", 0.9909, 0.9202, 0.7787], ["O", 0.4794, 0.6735, 0.7581], ["O", 0.5303, 0.7823, 0.9259], ["Sc", 0.6065, 0.0545, 0.7532]]}, "definitions": "The barrier for holes is the channel's valence edge less the insulator's, and that for electrons is the insulator's conduction edge less the channel's. By our own rule, the glass's valence edge passes over one filled level for every 20 anions, which in oxides usually puts it 0.2 to 0.7 eV under the highest, and with nitrogen can put it further. Its conduction edge passes over up to as many empty levels that are spread over fewer than ten atoms.", "run_times": ["r²SCAN and HSE06 on the channel's crystal in our DFT code (8 atoms): 52 s on 16 vCPUs (AMD EPYC).", "melt, quench and vibrations of the glass with PET-MAD, 6 runs (98 atoms): 1,811 to 2,428 s each on 4 vCPUs (AMD EPYC).", "r²SCAN relaxation of the glass in our DFT code, 6 runs (98 atoms): 125 to 551 s each on 16 vCPUs (AMD EPYC, Intel Xeon).", "levels of the glass in our DFT code, once with HSE06 and twice with dielectric-dependent PBE0, 6 runs (98 atoms): 196 to 336 s each on 16 vCPUs (AMD EPYC, Intel Xeon).", "melt and quench of the insulator on the channel with PET-MAD, 10 runs (254 atoms): 724 to 1,426 s each on 16 vCPUs (AMD EPYC, Intel Xeon).", "r²SCAN relaxation of the stack in our DFT code, 10 runs (254 atoms): 342 to 1,064 s each on 16 vCPUs (AMD EPYC, Intel Xeon)."]}